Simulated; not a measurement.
{"formula": "V3Fe", "space_group": "Pm-3n", "property": "surface energy and work function", "of": {"face": "(1 0 0)", "terminations": ["V, with V2Fe at 1.16 Å beneath it as cut", "V2Fe, with V at 1.16 Å beneath it as cut"]}, "method": {"name": "r²SCAN on a slab", "program": "dft", "known_error": "In our r²SCAN tests on four faces of Fe and Ni, work functions were 0.25 to 1.0 eV too low, and Fe's mean surface energy matched measurement; other magnets' are untested."}, "notes": ["Those differ slightly, which adds to the error of any difference between the runs, and can by itself fail a check.", "The slab was started in the crystal's magnetic order, and no other was tried at the face.", "The surface stress is rough: in our test on one face of a metal, it went from 0.8 to 1.9 N/m with the mesh and the thickness.", "The moments are sizes, for each element's outermost atoms, however deep those lie. Each is within a sphere whose radius is about 0.4 of its atom's shortest bond, so a change in that bond at the face changes the value by that alone.", "The cut breaks 41.8 V–V (2.32 to 2.84 Å) and 27.9 V–Fe (2.59 Å) bonds per nm², for the two new faces together.", "The slab's two sides differ, so its energy and stress are their means, and any pair of numbers is in the order of the terminations.", "The slab is bare and stoichiometric. A learned potential (PET-OMat) chose its cut and starting positions, from which r²SCAN relaxed it, with its middle held. A reconstruction may have been missed, and no other thickness was tried.", "The remaining notes are on the crystal's structure and ground state.", "A real form can lie above another if it is made at high pressure or temperature. DFT can also misrank two forms, as r²SCAN puts rutile above anatase, and hcp Co above bcc.", "r²SCAN puts the magnetic metals Cr, Fe and Co too low in energy beside many of their compounds, so one that has been made can seem unstable, most of all where that element is among its competing phases.", "r²SCAN can give a metal moments that are too large, or that the real one lacks, and can choose the wrong order."], "caution": "Some of these results are doubtful; see the notes after them.", "values": {"mean_surface_energy_J_per_m2": 2.97, "work_function_eV": [3.65, 4.61], "mean_tensile_surface_stress_averaged_over_directions_N_per_m": 1.4, "outer_atoms_move_out_from_slab_middle_A": [{"V": 0.05}, {"V": -0.12, "Fe": -0.04}], "moment_within_spheres_of_topmost_atoms_μB": [{"Fe": {"least": 2.02, "greatest": 2.54}}, {"Fe": 2.53}], "their_moment_within_spheres_in_the_crystal_μB": [{"Fe": 1.62}, {"Fe": 1.62}]}, "structure": {"cell": {"a": 4.64}, "sites": [["V", "6c", 0.25, 0, 0.5], ["Fe", "2a", 0, 0, 0]], "relaxed_in": "r²SCAN", "starting_structure": "a calculated one from the Materials Project", "slab": {"atoms": 48, "thickness_A": 13.9, "surface_cell": {"a": 6.56, "b": 6.56, "gamma": 90.0}}}, "ground_state": {"method": "r²SCAN", "program": "dft", "energy_above_hull_meV_per_atom": 13, "magnetic_order": "antiferromagnetic"}, "notes_on_the_results": {"notes": ["Another cut of this face, which the learned potential puts about as low or lower, wasn't calculated to the end or failed a check.", "The remaining notes are on the crystal's structure and ground state.", "The crystal lies 13 meV per atom above another structure of this formula, one built by analogy with a form of Mn₃Fe, in space group P4/mmm."]}, "run_times": {"this_property": ["The learned potential PET-OMat, first guess at the structure, which DFT may not use (16 atoms): 13 s on 4 vCPUs (AMD EPYC).", "The learned potential PET-OMat, screening and relaxations of candidate slabs, 4 runs (at most 96 atoms): from 30 s (1 face) to 79 s (5 faces) on 16 vCPUs (Intel Xeon), summing to 3.4 min.", "r²SCAN relaxation in a fixed cell, 3 runs (spin-polarised, cell with vacuum): from 6.5 min (48 atoms, 36 k-points, 8 steps) to 32 min (64 atoms, 24 k-points, 17 steps) on 16 vCPUs (AMD EPYC), summing to 64 min.", "r²SCAN single point, 7 runs (spin-polarised): from 2.1 min (32 atoms, 81 k-points, cell with vacuum) to 8.2 min (64 atoms, 54 k-points, cell with vacuum) on 16 vCPUs (AMD EPYC), summing to 33 min.", "r²SCAN relaxation in a fixed cell, unfinished (96 atoms, 18 k-points, spin-polarised, cell with vacuum): 5.5 h on 16 vCPUs (AMD EPYC).", "r²SCAN relaxation in a fixed cell, with its SCF unconverged, 3 runs (spin-polarised, cell with vacuum): from 8.0 min (32 atoms, 36 k-points) to 4.4 h (64 atoms, 24 k-points) on 16 vCPUs (AMD EPYC), summing to 7.1 h.", "r²SCAN relaxation in a fixed cell (32 atoms, 36 k-points, spin-polarised, cell with vacuum, 5 steps): 28 min on 32 vCPUs (AMD EPYC).", "r²SCAN relaxation in a fixed cell, out of memory (64 atoms, 24 k-points, spin-polarised, cell with vacuum): 6 s on 32 vCPUs (AMD EPYC).", "Together these used 242 vCPU-hours.", "These runs were for 6 cuts of its faces together."]}}